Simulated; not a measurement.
{"formula": "Sr2MgIr3Ga4", "space_group": "P-4m2", "property": "Mössbauer parameters", "of": {"nucleus": "193Ir"}, "method": {"name": "r²SCAN", "program": "dft", "known_error": "These runs use's own PAW data, which differ from the ground state's."}, "notes": ["Spin–orbit coupling is left out, which can move the gradients at and beside Ir. In our tests it moved some heavy elements' by next to nothing, and Bi's in Bi₂Se₃ by over half."], "caution": "Some of these results are doubtful; see the notes after them.", "structure": {"cell": {"a": 4.293, "c": 10.73}, "sites": [["Sr", "2g", 0, 0.5, 0.2602], ["Mg", "1a", 0, 0, 0], ["Ir", "1b", 0.5, 0.5, 0], ["Ir", "2g", 0, 0.5, 0.6252], ["Ga", "1c", 0.5, 0.5, 0.5], ["Ga", "1d", 0, 0, 0.5], ["Ga", "2g", 0, 0.5, 0.8603]], "relaxed_in": "r²SCAN", "starting_structure": "a calculated one from the Alexandria database"}, "values": {"sites": {"Ir1": {"isomer_shift_mm_per_s": 0.4, "quadrupole_splitting_mm_per_s": -0.18, "Vzz_1e21_V_per_m2": -1.18, "asymmetry": 0, "Vzz_axis": "along c"}, "Ir2": {"isomer_shift_mm_per_s": 1.12, "quadrupole_splitting_mm_per_s": -1.49, "Vzz_1e21_V_per_m2": -9.55, "asymmetry": 0.26, "Vzz_axis": "along c (towards a neighbouring Ga)"}}, "mean_isomer_shift_mm_per_s": 0.88}, "ground_state": {"method": "r²SCAN", "program": "dft", "energy_above_hull_meV_per_atom": 82, "magnetic_order": "none"}, "notes_on_the_results": {"notes": ["The parameters are for atoms at rest. Velocities are for the γ ray of 73 keV. The splitting has the sign of eQVzz, for the ground level's tabulated quadrupole moment Q of +751 mb (Stone, IAEA, INDC(NDS)-0833, 2021). A site's number counts its element's sites in the structure's order.", "At Ir1, a coarser mesh of k-points changes the quadrupole splitting by 0.03 mm/s.", "By Löwdin's projections in the DFT code, Ir1's d orbitals hold 8.21 electrons, and dxy + dx²−y² − (dxz + dyz)/2 − dz² is −0.07, with z along the axis of Vzz; Ir2's d orbitals hold 8.20 electrons, and dxy + dx²−y² − (dxz + dyz)/2 − dz² is +0.06, with z along the axis of Vzz. These counts move charge from anions to cations, so they compare only between sites with like neighbours, and to about 0.03 electron. A positive imbalance makes Vzz more positive, but uneven p orbitals, which aren't counted, often outweigh it.", "The isomer shift is against Ir metal, from the density at the nucleus by a straight line that is fitted to the measured shifts of 7 sites. So few sites make the known error itself unsure, and five of them are complex ions, which we calculated in salts of our own choice."]}, "run_times": {"this_property": ["r²SCAN single point with electric field gradients (10 atoms, 1,960 k-points): 2.0 min on 4 vCPUs (Intel Xeon).", "r²SCAN single point with electric field gradients on a coarser k-mesh as a check (10 atoms, 968 k-points): 74 s on 4 vCPUs (Intel Xeon).", "r²SCAN single point (10 atoms, 432 k-points): 57 s on 4 vCPUs (Intel Xeon).", "Together these used 17 vCPU-minutes."]}}